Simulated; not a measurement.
{"formula": "Nb2FeNi3", "space_group": "P6_3/mmc", "property": "vacancy", "of": {"defect": "Nb vacancy", "charge": 0}, "method": {"name": "r²SCAN supercell, relaxed in a fixed cell", "program": "dft", "known_error": "In 25 pure metals the vacancy's energy was 0.3 eV from the measured one on average and up to 1.1 eV off; no alloy or metallic compound was checked, and of magnetic compounds only two oxides, whose O vacancies were 0.3 and 0.9 eV too high."}, "notes": ["It is in a ferromagnetic supercell of 96 atoms that repeats every 9.7 Å.", "In the compound the chemical potential of Nb is at most its element's, and wherever it is lower, the vacancy costs less by as much.", "The remaining notes are on the crystal's structure and ground state.", "r²SCAN puts the magnetic metals Cr, Fe and Co too low in energy beside many of their compounds, so one that has been made can seem unstable, most of all where that element is among its competing phases.", "r²SCAN can give a metal moments that are too large, or that the real one lacks, and can choose the wrong order."], "structure": {"cell": {"a": 4.848, "c": 7.699}, "sites": [["Nb", "4f", "1/3", "2/3", 0.0617], ["Fe", "2a", 0, 0, 0], ["Ni", "6h", 0.8296, 0.6592, 0.25]], "relaxed_in": "r²SCAN", "starting_structure": "a calculated one from the Alexandria database"}, "values": {"formation_energy_with_its_atom_put_in_its_element_eV": 2.25, "the_same_with_no_atom_moved_eV": 2.62, "element_as": "bcc Nb (space group Im-3m)", "change_of_net_moment_muB": -1.1}, "ground_state": {"method": "r²SCAN", "program": "dft", "energy_above_hull_meV_per_atom": 51, "magnetic_order": "ferromagnetic"}, "notes_on_the_results": {"notes": ["Relaxing moves the nearest atoms: 9 Ni by 0.02 Å outwards on average; 3 Fe by under 0.01 Å on average; 4 Nb by 0.21 Å inwards on average.", "A learned potential (PET-OMat) gave DFT its first guess. It also pushed the atoms around this vacancy to look for other minima, and the lowest that it reached in that way led DFT to a higher form. Also relaxed: the same site from a pushed guess, 0.21 eV higher (its largest move is Ni's 2.77 Å and its tightest new contact is Nb–Ni at 2.70 Å)."]}, "run_times": {"this_property": ["The learned potential PET-OMat, relaxations of a supercell with a vacancy (95 atoms, 1 defect position): 43 s on 16 vCPUs (AMD EPYC).", "r²SCAN relaxation in a fixed cell, 3 runs (18 k-points, spin-polarised): from 49 min (95 atoms, 4 steps) to 87 min (95 atoms, 5 steps) on 16 vCPUs, summing to 3.2 h.", "r²SCAN single point, 2 runs (spin-polarised): 65 s (12 atoms, 1,152 k-points) and 25 min (95 atoms, 18 k-points) on 16 vCPUs (AMD EPYC).", "r²SCAN single point (12 atoms, 144 k-points, spin-polarised): 64 s on 4 vCPUs (AMD EPYC).", "r²SCAN single point (95 atoms, 144 k-points, spin-polarised): 47 min on 32 vCPUs (AMD EPYC).", "Together these used 84 vCPU-hours.", "Its runs, timed or not, include those on the perfect crystal, but not any shared ones behind its element's energy."]}}